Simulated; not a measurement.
{"formula": "Cs2SnI2Cl2", "space_group": "I4/mmm", "property": "large polarons", "method": {"name": "r²SCAN+rVV10, by Fröhlich's model and Feynman's solution of it, from the band masses, the Born charges and the vibrations at Γ, with the response to a field in r²SCAN", "program": "dft", "known_error": "In our tests on six simple semiconductors and halides, the electrons' coupling lay within 20% of the value that follows from measurements in five (listed by Devreese, arXiv:cond-mat/0004497) and was half of it in CuCl (whose measured phonon we took from memory), and holes, edges of d or f bands and compounds of Pb, Bi or Po weren't tested."}, "notes": ["The values leave out spin–orbit coupling.", "The remaining notes are on the crystal's structure and ground state.", "The gap of a halide in r²SCAN+rVV10 is typically 25 to 35% too narrow, by our tests.", "With spin–orbit coupling a gap in r²SCAN+rVV10 is usually too narrow, so it needn't be nearer the real one than the gap without."], "structure": {"cell": {"a": 5.555, "c": 18.804}, "sites": [["Cs", "4e", 0, 0, 0.3711], ["Sn", "2a", 0, 0, 0], ["I", "4e", 0, 0, 0.1681], ["Cl", "4c", 0, 0.5, 0]], "relaxed_in": "r²SCAN+rVV10", "starting_structure": "a calculated one from the Open Quantum Materials Database"}, "values": {"electron_frohlich_coupling": null, "electron_polaron_binding_meV": null, "electron_polaron_mass_m_e": null, "hole_frohlich_coupling": null, "hole_polaron_binding_meV": null, "hole_polaron_mass_m_e": null, "mean_longitudinal_polar_phonon_meV": null}, "ground_state": {"method": "r²SCAN+rVV10", "program": "dft", "energy_above_hull_meV_per_atom": 0, "magnetic_order": "none"}, "notes_on_the_results": {"notes": ["A vibration at Γ is imaginary, at 27i cm⁻¹, so the crystal would distort. That vibration's kinetic energy is 96% Cl. The model can't be solved with that vibration. ε∞, which doesn't depend on the vibrations, is 4.07."]}, "run_times": {"this_property": ["r²SCAN+rVV10 finite-difference Γ-point phonons with their ground state (7 atoms, 75 k-points): 25 s on 16 vCPUs (AMD EPYC).", "r²SCAN DFPT permittivity and Born charges with their ground state (7 atoms, 75 k-points, 200-point k-mesh for the density and further k-points of its own for the field's response): 26 s on 16 vCPUs (AMD EPYC).", "r²SCAN+rVV10 single point with band energies (7 atoms, 32 k-points, bands at 42 k-points): 13 s on 4 vCPUs (AMD EPYC).", "Together these used 14 vCPU-minutes."]}}